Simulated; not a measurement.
{"formula": "Ti2ZnIn", "space_group": "I4/mmm", "property": "electric field gradients and quadrupole couplings", "method": {"name": "r²SCAN", "program": "dft", "known_error": "In our tests on 74 crystals, none a known magnet or with a U, 83 quadrupole couplings lay typically 10% from the measured ones, but small ones can be far off, and in four salts with nearly degenerate d orbitals Fe's Mössbauer splittings were mostly 1.6 to 3 times too large."}, "notes": ["The gradients are for atoms at rest. Vzz is the tensor's principal value of largest size. A coupling is the size of eQVzz/h, for the isotope's tabulated quadrupole moment Q (Stone, IAEA, INDC(NDS)-0833, 2021).", "Spin–orbit coupling is left out, which can move the gradients at and beside In. In our tests it moved some heavy elements' by next to nothing, and Bi's in Bi₂Se₃ by over half.", "The gradients are those of the magnetic state, whose order, uneven filling of the orbitals or slight distortion can give a site a gradient or an asymmetry that the structure's symmetry forbids. Where it makes a site's atoms differ, the largest is given. An NQR line leaves out the hyperfine field of that order, which would split it.", "The remaining notes are on the crystal's structure and ground state.", "r²SCAN can give a metal moments that are too large, or that the real one lacks, and can choose the wrong order."], "caution": "Some of these results are doubtful; see the notes after them.", "structure": {"cell": {"a": 4.033, "c": 8.524}, "sites": [["Ti", "4d", 0, 0.5, 0.25], ["Zn", "2a", 0, 0, 0], ["In", "2b", 0, 0, 0.5]], "relaxed_in": "r²SCAN", "starting_structure": "a calculated one from the Alexandria database"}, "values": {"sites": {"Ti": {"Vzz_1e21_V_per_m2": 0.69, "asymmetry": 0.0, "isotope": "49Ti", "quadrupole_coupling_size_MHz": 4.15, "highest_NQR_line_MHz": 0.889}, "Zn": {"Vzz_1e21_V_per_m2": -5.9, "asymmetry": 0.0, "isotope": "67Zn", "quadrupole_coupling_size_MHz": 17.4, "highest_NQR_line_MHz": 5.22}, "In": {"Vzz_1e21_V_per_m2": -14.3, "asymmetry": 0.0, "Vzz_axis": "along c", "isotope": "115In", "quadrupole_coupling_size_MHz": 268, "highest_NQR_line_MHz": 44.6}}}, "ground_state": {"method": "r²SCAN", "program": "dft", "energy_above_hull_meV_per_atom": 0, "magnetic_order": "antiferromagnetic"}, "notes_on_the_results": {"notes": ["By Löwdin's projections, In's p orbital along the axis of Vzz holds 1.12 electrons, and the two across it 0.98 each on average. These counts move charge from anions to cations, so they compare only between sites with like neighbours, and to about 0.03 electron. In our tests an imbalance of under 0.2 electron followed the gradient poorly.", "At Ti and Zn, a coarser mesh of k-points may change the gradient by up to a quarter, or by 0.04 × 10²¹ V/m² where it is small."]}, "run_times": {"this_property": ["r²SCAN single point with electric field gradients, 2 runs (8 atoms, spin-polarised): 26 s (2,800 k-points) and 26 s (1,280 k-points) on 16 vCPUs.", "r²SCAN single point (8 atoms, 576 k-points, spin-polarised): 82 s on 4 vCPUs (Intel Xeon).", "Together these used 19 vCPU-minutes."]}}